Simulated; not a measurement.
{"formula": "Ba3Zn3Si2", "space_group": "Cmcm", "property": "optical response and colour of a metal", "method": {"name": "r²SCAN", "program": "dft", "known_error": "In our tests on 21 metals, its reflectance near 633 nm missed the measured one by 4 percentage points in the median, but by 19 to 28 in copper, TiN and AuAl₂, and in an earlier test by 38 in VN."}, "notes": ["The spectrum is that of independent particles, without local fields or spin–orbit coupling. The free electrons' damping isn't calculated, but taken as 0.1 eV. The transitions between bands are smeared by 0.1 eV, and their lifetimes, which would smooth peaks and dips, are left out.", "A reflectance is a flat surface's at normal incidence, and the colour is that of its mirror reflection in daylight. They and ε are means over polarisations. The film is free-standing and has that mean ε, and the sunlight is AM1.5G. The sphere is far smaller than the wavelength, and a value for a range is a mean over photon energy.", "The lowest plasmon is taken as the first energy at which ε₁ rises through zero with an ε₂ under 2, or under 5 if that zero is sharp. The strongest peak of energy loss can lie far higher. Over 8 eV ε₁ often grazes zero, so the plasmon can be many eV wide, and another zero could have counted. Its energy hasn't been tested against measurement."], "structure": {"cell": {"a": 4.346, "b": 12.567, "c": 16.914}, "sites": [["Ba", "4c", 0, 0.0357, 0.25], ["Ba", "8f", 0, 0.3441, 0.0909], ["Zn", "4c", 0, 0.7411, 0.25], ["Zn", "8f", 0, 0.0696, 0.0576], ["Si", "8f", 0, 0.3675, 0.6142]], "relaxed_in": "r²SCAN", "starting_structure": "a calculated one from the Alexandria database"}, "values": {"unscreened_plasma_energy_of_free_electrons_eV": 1.85, "least_unscreened_plasma_energy_over_polarisations_eV": 1.37, "polarisation_of_plasmon_and_onset": "along a", "lowest_plasmon_eV": 10.18, "interband_onset_eV": null, "reflectance_percent": {"450 nm": 38, "550 nm": 43, "633 nm": 46, "650 nm": 47}, "permittivity_at_633_nm": {"ε1": 1.2, "ε2": 14}, "interband_ε2": {"0.5 eV": 29, "0.75 eV": 18, "1 eV": 19, "1.25 eV": 18, "1.5 eV": 18, "2 eV": 14, "3 eV": 10, "5 eV": 6.3}, "colour_CIELAB": {"L*": 72, "a*": 3, "b*": 5, "C*": 6}, "sunlight_absorbed_by_an_opaque_piece_percent": 54, "daylight_through_a_10_nm_film_percent": 37, "width_of_hyperbolic_range_eV": 0.0, "absorption_of_a_small_sphere_in_water_um2_per_um3": {"400 to 700 nm": 20, "700 to 1350 nm": 6.1}, "mean_interband_ε2_from_800_to_2500_nm": 19}, "ground_state": {"method": "r²SCAN", "program": "dft", "energy_above_hull_meV_per_atom": 62, "magnetic_order": "none"}, "notes_on_the_results": {"notes": ["The free electrons' plasma energy is 1.85 eV (2.1 along a, 1.4 along b and 2.0 along c). The plasmon is given for light polarised along a, where the crystal conducts best. That polarisation's ε₁ first rises through zero at 0.64 eV, but with an ε₂ of 21 that is too damped to count as a plasmon. The lowest zero that is sharp, or has little loss, is the plasmon at 10.18 eV.", "For light polarised along a, the ε₂ of the transitions between bands is already over 1 at 0.3 eV, the lowest energy that is looked at, so no onset is given. A clear window, in which it stays under 1 just above the plasmon, is looked for only where the plasmon lies under 5 eV.", "At 633 nm, depending on the polarisation, it reflects 50% along a, 46% along b and 43% along c, a contrast of 7 points.", "The absorption of a small sphere of it in water has no strong, clear peak between 0.5 and 5 eV, but rises to 81 μm² per μm³ by 5 eV. The sphere's plasmon needs ε₁ near −3.5 and a small ε₂.", "From 3.33 eV to 4.88 eV, ε₁ is negative for one polarisation and positive for another, and that is the widest of several such stretches. But to count as hyperbolic it has to be larger in size than ε₂ in both, and no such range is 0.05 eV wide. Within that stretch it comes nearest at 3.88 eV, where ε is −3.2 + 8.4i along a, 2.9 + 7.4i along b and −1.3 + 9.7i along c."]}, "run_times": {"this_property": ["r²SCAN single point with independent-particle optics (16 atoms, 180 k-points, 231 bands, k·p interpolation between the k-points): 47 s on 16 vCPUs (AMD EPYC)."]}}